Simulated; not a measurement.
{"formula": "BaScF5", "space_group": "Immm", "property": "band gap", "method": {"name": "HSE06, without phonons or spin–orbit coupling, but for the values that name the coupling", "program": "dft"}, "notes": ["HSE06's band edges were sought on its k-mesh, at points where the ground state's bands lie at or near their edges, and where its own levels pointed to a narrower gap. So a place that symmetry doesn't fix is usually taken from those bands, and is only rough.", "Coordinates of k are in the reciprocal axes of the conventional cell."], "caution": "The crystal's structure or ground state is in some doubt; see the notes after the results.", "values": {"band_gap_eV": 8.91, "gap_type": "indirect", "valence_top_at": "near k = (0.6, 0, 0)", "conduction_bottom_at": "Γ", "least_direct_gap_eV": 8.98, "least_direct_gap_at": "Γ", "band_gap_with_spin_orbit_eV": 8.9}, "structure": {"cell": {"a": 4.168, "b": 7.228, "c": 9.025}, "sites": [["Ba", "2a", 0, 0, 0], ["Sc", "2c", 0.5, 0.5, 0], ["F", "2d", 0.5, 0, 0.5], ["F", "4h", 0, 0.2807, 0.5], ["F", "4i", 0, 0, 0.2812]], "relaxed_in": "r²SCAN", "starting_structure": "a calculated one from the Alexandria database"}, "ground_state": {"method": "r²SCAN", "program": "dft", "energy_above_hull_meV_per_atom": 84, "band_gap_eV": 7.22, "magnetic_order": "none"}, "notes_on_the_results": {"notes": ["The gap with spin–orbit coupling is HSE06's, less the 0.01 eV that the coupling takes from the gap in r²SCAN on this structure.", "The remaining notes are on the crystal's structure and ground state.", "Another structure of this formula, one built by analogy with a form of BaYF₅, in space group C2/c, lies 52 meV per atom below the crystal."], "on_the_method": {"known_error": "In our tests on 19 halides to which it gave over 6 eV, HSE06 was 2 eV narrower than the measured gap on average."}}, "run_times": {"this_property": ["HSE06 single point with band energies (7 atoms, 45 k-points, bands at 9 k-points): 10 s on 16 vCPUs (AMD EPYC).", "r²SCAN+SOC single point with band energies (7 atoms, 80 k-points, with a search for the band edges over many further k-points): 7 s on 16 vCPUs (AMD EPYC).", "Together these used 4.5 vCPU-minutes.", "Of these, the runs added for a study of the band edges with spin–orbit coupling (methods run: r²SCAN+SOC) used 1.9 vCPU-minutes.", "A calculation may also rest on runs that weren't added for it."]}}